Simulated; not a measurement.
{"title": "On β-ZrF₄(100), GaCl₃ hands one Cl to one Zr atom, and leaves with one of the surface's halogen atoms", "sort": "barrier of a ligand exchange", "process": "A model of a step in thermal atomic layer etching. Materials and reagents are varied systematically, so this pair needn't be a known or workable etch.", "equation": "F* + GaCl₃ → Cl* + GaFCl₂", "notation": "A star marks what is bound to the surface. Each gas is the one written molecule, though some would condense or form dimers, as those of Al and Ga do strongly.", "surface": "β-ZrF₄(100). The reacting atom is one of the top Zr atoms, chosen for its low coordination. It starts with 6 F as neighbours, of which 1 F is terminal. Only paths that hand the ligand to that atom were searched.", "series": [{"series": "On fluorides and fluorinated surfaces, GaCl₃ hands one Cl to a metal atom, and leaves with one of the surface's halogen atoms", "what_changes": "the surface", "here": "β-ZrF₄(100)"}, {"series": "On surfaces of ZrF₄, GaCl₃ hands one Cl to a metal atom, and leaves with one of the surface's halogen atoms", "what_changes": "the face or the site", "here": "β-ZrF₄(100)"}, {"series": "On β-ZrF₄(100), a reagent hands one Cl to one Zr atom, and leaves with one of the surface's halogen atoms", "what_changes": "the reagent", "here": "GaCl₃"}, {"series": "On β-ZrF₄(100), MCl₃ hands one Cl to one Zr atom, and leaves with one of the surface's halogen atoms", "what_changes": "the central atom M", "here": "Ga"}, {"series": "On β-ZrF₄(100), GaL₃ hands one L to one Zr atom, and leaves with one of the surface's halogen atoms", "what_changes": "the ligand L", "here": "Cl"}], "method": {"slab": "The slab was cut from the crystal, at r²SCAN+rVV10's lattice, as a stoichiometric and nonpolar one whose ending the learned potential PET-MAD chose. Both its sides were relaxed in r²SCAN+rVV10 before its lowest atoms were held. For this record DFT relaxed all but the 54 held atoms of the slab's 160 (Zr₃₂F₁₂₈), in a periodic cell of 12.59 by 12.59 Å at 75° (1.54 nm²) that is 30 Å high.", "dft": "Plane-wave PAW DFT, with a cutoff of 570 eV (around which the plane waves fade out), the Γ point alone, Gaussian smearing of 0.02 eV and a dipole correction. Each gas is one molecule in a box, at the same cutoff. Structures were converged on r²SCAN+rVV10's own forces, to 0.03 eV/Å unless a doubt says otherwise, by our optimiser, in which a learned potential only chooses the next point. Each energy is then a single point with a search for lower electronic states, magnetic ones included. The values in HSE06-D3(BJ), rev-vdW-DF2, RPBE and ωB97M-V are such single points on r²SCAN+rVV10's structures, and not those methods' own minima or saddles. RPBE has no dispersion term, so can put a state that dispersion binds, as it does a large adsorbed molecule, far too high.", "search": "Paths were searched with the potential PET-MAD (PET-MAD-S 1.6, learned from r²SCAN without spin), with D3(BJ) added. From 45 choices of reacting atoms it relaxed 224 poses with the bonds half made, tried to climb from 42 of them to saddles, and drove the bonds from 20 other starts, and found 32 paths, repeats included. The choices were of these sorts: Ga goes to a terminal F of the same Zr atom; Ga goes to a terminal F that isn't bonded to that Zr atom; Ga goes to a bridging F of the same Zr atom; Ga goes to a bridging F that isn't bonded to that Zr atom. 5 of the lowest paths were then tried in DFT. The record gives one that runs downhill from the gas if there is one, and otherwise the lowest, preferring those without side reactions. Each saddle has a negative curvature in DFT, and was followed down on both sides. A lower path, or another reaction altogether, may exist. Any barrier between the gas and the path's start wasn't searched for in DFT. Where a path's products lie above its saddle, it was ranked mostly by their energy in the potential. The potential also searched for deeper bound states, from about 30 starts in which the ligand had already passed. In r²SCAN+rVV10, none had a rise to the products over 0.1 eV above the path's largest.", "zero_point_terms": "They are harmonic, from the vibrations of 11 atoms at and around the reacting bonds, with all the others held.", "warnings": "The optimiser's points go through the program's interface for dynamics, which can warn of a trajectory's energy whenever the search jumps to an unrelated structure. A real change of electronic state at a given structure shows against its single point, and is then listed as a doubt."}, "known_errors": ["This sort missed our check against the temperatures at which chlorosilanes begin to exchange Cl for F on fluoride powders, which tests only an order. Over 14 cases, the path's highest point over the free reagent in r²SCAN+rVV10 put 16 of 22 like pairs (73%) in the measured order, where the mark was 75% and chance gives 50%. No other reagent or sort of surface was tested. Si(CH₃)₄, which doesn't react, lay above SiCl₄ on 5 of the 5 fluorides that have both values, where the mark was 5 of 6. No single step's measured barrier was found.", "A search with twice the effort and another seed led DFT to a highest saddle or a product over 0.1 eV lower in 8 of 28 repeated cases (by up to 1.19 eV), and to another sort of outcome in 3. On bare oxides alone, it found a lower one in 4 of 7. A finer k-mesh changed 14 cases' energies by 0.003 eV on average (0.4% of their mean size), and by at most 0.01.", "Molecules and crystals passed our check of the changes between like cases, against measured or tabulated enthalpies, which include the vibrations that these energies lack. r²SCAN+rVV10's mean errors, with their shares of the enthalpies' mean size, were 0.17 eV (5%) for 19 sublimations of halides, 0.10 eV (9%) for 13 gaseous dimers and adducts, 0.31 eV (33%) for 9 gas reactions that each exchange two to four F for Cl (half of it from InF₃ alone) and 0.33 eV (35%) for 4 reactions that form gaseous acetylacetonates. In the first two groups its values mostly lie above the enthalpies. On r²SCAN+rVV10's structures the four shares were 4, 8, 50 and 52% in HSE06-D3(BJ); 11, 10, 39 and 46% in rev-vdW-DF2; 43, 42, 41 and 53% in RPBE; 4, 5, 35 and 24% in ωB97M-V.", "Energies are electronic ones, extrapolated to no smearing, with no zero-point, thermal or entropy terms and no spin–orbit coupling. They hold for this slab and coverage, and the slab's size wasn't varied for this case."], "reacting_bonds": {"site_and_mechanism": "Ga goes to a terminal F of the same Zr atom", "bonds_to_form": ["Cl163–Zr25", "Ga161–F143"], "bonds_to_break": ["Ga161–Cl163"], "bonds_free_to_break_or_stay": ["F143–Zr25"]}, "outcome": "One saddle was found on the path. The step's largest rise is from the adsorbed complex to the products apart.", "values": [{"quantity": "barrier", "definition": "The energy of the saddle less that of the adsorbed complex. The path itself starts 0.24 eV above the latter, and no barrier between those two was calculated.", "eV": {"r²SCAN+rVV10": 0.45, "HSE06-D3(BJ)": 0.53, "rev-vdW-DF2": 0.48, "RPBE": 0.56, "ωB97M-V": 0.48}, "agreement": "The slab's 4 methods with dispersion span 0.08 eV, or 18% of r²SCAN+rVV10's value.", "zero_point_term_to_add_eV": {"r²SCAN+rVV10": 0.0}}, {"quantity": "saddle's energy from the gas", "definition": "The energy of the saddle less that of the reactants apart. It's negative where the saddle lies below the gas's level.", "eV": {"r²SCAN+rVV10": -0.86, "HSE06-D3(BJ)": -0.69, "rev-vdW-DF2": -0.45, "RPBE": 0.68, "ωB97M-V": -0.81}, "agreement": "The slab's 4 methods with dispersion agree on the sign, and span 0.41 eV, or 48% of r²SCAN+rVV10's value. RPBE, without dispersion, has the opposite sign to r²SCAN+rVV10.", "zero_point_term_to_add_eV": {"r²SCAN+rVV10": 0.03}}, {"quantity": "reverse barrier", "definition": "The energy of the saddle less that of the path's end.", "eV": {"r²SCAN+rVV10": 0.08, "HSE06-D3(BJ)": 0.12, "rev-vdW-DF2": 0.06, "RPBE": 0.12, "ωB97M-V": 0.09}, "agreement": "The slab's 4 methods with dispersion span 0.06 eV.", "zero_point_term_to_add_eV": {"r²SCAN+rVV10": 0.0}}, {"quantity": "largest rise", "definition": "Each method's own largest rise from one state to a later one, between the reactants and the products, among the states that it calculated. In r²SCAN+rVV10 it's from the adsorbed complex to the products apart.", "eV": {"r²SCAN+rVV10": 1.92, "HSE06-D3(BJ)": 1.82, "rev-vdW-DF2": 1.55, "RPBE": 0.72, "ωB97M-V": 1.93}, "agreement": "The slab's 4 methods with dispersion span 0.38 eV, or 20% of r²SCAN+rVV10's value.", "zero_point_term_to_add_eV": {"r²SCAN+rVV10": -0.04}}, {"quantity": "adsorption energy", "definition": "The energy of the adsorbed complex less that of the reactants apart. It's negative where the gas binds. That state is a chemically bound adduct, with Ga161–F144 formed. Only places near the reacting sites were searched.", "eV": {"r²SCAN+rVV10": -1.31, "HSE06-D3(BJ)": -1.22, "rev-vdW-DF2": -0.93, "RPBE": 0.12, "ωB97M-V": -1.29}, "agreement": "The slab's 4 methods with dispersion agree on the sign, and span 0.38 eV, or 29% of r²SCAN+rVV10's value. RPBE, without dispersion, has the opposite sign to r²SCAN+rVV10.", "zero_point_term_to_add_eV": {"r²SCAN+rVV10": 0.03}}, {"quantity": "reaction energy", "definition": "The energy of the products apart less that of the reactants apart. It's negative where the step releases energy. The surface after was relaxed from this path's end, and may not be in its lowest form.", "eV": {"r²SCAN+rVV10": 0.61, "HSE06-D3(BJ)": 0.6, "rev-vdW-DF2": 0.62, "RPBE": 0.72, "ωB97M-V": 0.64}, "agreement": "The slab's 4 methods with dispersion agree on the sign, and span 0.04 eV, or 7% of r²SCAN+rVV10's value. RPBE, without dispersion, has the same sign as r²SCAN+rVV10.", "zero_point_term_to_add_eV": {"r²SCAN+rVV10": 0.0}}, {"quantity": "reaction energy before anything leaves", "definition": "The energy of the path's end less that of the reactants apart.", "eV": {"r²SCAN+rVV10": -0.95, "HSE06-D3(BJ)": -0.81, "rev-vdW-DF2": -0.51, "RPBE": 0.56, "ωB97M-V": -0.89}, "agreement": "The slab's 4 methods with dispersion agree on the sign, and span 0.44 eV, or 46% of r²SCAN+rVV10's value. RPBE, without dispersion, has the opposite sign to r²SCAN+rVV10.", "zero_point_term_to_add_eV": {"r²SCAN+rVV10": 0.04}}, {"quantity": "desorption energy of what leaves", "definition": "The energy of the products apart less that of the path's end. It includes the surface's relaxation afterwards, and no barrier to it was searched for.", "eV": {"r²SCAN+rVV10": 1.55, "HSE06-D3(BJ)": 1.42, "rev-vdW-DF2": 1.13, "RPBE": 0.16, "ωB97M-V": 1.54}, "agreement": "The slab's 4 methods with dispersion agree on the sign, and span 0.42 eV, or 27% of r²SCAN+rVV10's value. RPBE, without dispersion, has the same sign as r²SCAN+rVV10.", "zero_point_term_to_add_eV": {"r²SCAN+rVV10": -0.04}}], "rate_constants": {"about": "log₁₀ of rates in s⁻¹ over one saddle at one site, by harmonic transition-state theory. Each takes its method's energies, and r²SCAN+rVV10's quantum vibrations of the atoms that the zero-point terms cover, with those under 50 cm⁻¹ raised to that. The spread is that of the methods with dispersion. It isn't the whole error, since tunnelling, other paths, anharmonic motion and the other atoms' entropy are left out. None is given where a barrier is too low for the theory, or from a molecule that the method binds by under 3kT. They haven't been checked against measurements, and aren't rates of growth or etching.", "tables": [{"of": "From the gas over the saddle. It's for a free site and an ideal gas at 1 Torr, and holds while adsorbed molecules mostly desorb again. None is given where they would mostly fill the site. The products lie above this saddle, so the whole step can be far slower.", "rates": [{"celsius": 150, "log10_per_second": {"r²SCAN+rVV10": null, "HSE06-D3(BJ)": null, "rev-vdW-DF2": 4.3, "RPBE": -9.1, "ωB97M-V": null}}, {"celsius": 250, "log10_per_second": {"r²SCAN+rVV10": null, "HSE06-D3(BJ)": null, "rev-vdW-DF2": 3.5, "RPBE": -7.4, "ωB97M-V": null}}, {"celsius": 350, "log10_per_second": {"r²SCAN+rVV10": null, "HSE06-D3(BJ)": null, "rev-vdW-DF2": 2.9, "RPBE": -6.2, "ωB97M-V": null}}]}, {"of": "From the adsorbed complex over the saddle. The molecule can desorb instead, so this doesn't rank gases by how readily they react. The products lie above this saddle, so the whole step can be far slower.", "rates": [{"celsius": 150, "log10_per_second": {"r²SCAN+rVV10": 6.7, "HSE06-D3(BJ)": 5.8, "rev-vdW-DF2": 6.4, "RPBE": null, "ωB97M-V": 6.3}, "spread_in_decades": 0.9}, {"celsius": 250, "log10_per_second": {"r²SCAN+rVV10": 7.7, "HSE06-D3(BJ)": 7.0, "rev-vdW-DF2": 7.5, "RPBE": null, "ωB97M-V": 7.4}, "spread_in_decades": 0.7}, {"celsius": 350, "log10_per_second": {"r²SCAN+rVV10": 8.4, "HSE06-D3(BJ)": 7.8, "rev-vdW-DF2": 8.2, "RPBE": null, "ωB97M-V": 8.1}, "spread_in_decades": 0.6}]}, {"of": "Backwards from the path's end over the saddle. The molecule can desorb instead, so this doesn't rank gases by how readily they react.", "rates": [{"celsius": 150, "log10_per_second": {"r²SCAN+rVV10": 11.3, "HSE06-D3(BJ)": 10.8, "rev-vdW-DF2": 11.5, "RPBE": 10.9, "ωB97M-V": 11.3}, "spread_in_decades": 0.7}, {"celsius": 250, "log10_per_second": {"r²SCAN+rVV10": 11.5, "HSE06-D3(BJ)": 11.1, "rev-vdW-DF2": 11.7, "RPBE": null, "ωB97M-V": 11.5}, "spread_in_decades": 0.6}, {"celsius": 350, "log10_per_second": {"r²SCAN+rVV10": 11.6, "HSE06-D3(BJ)": 11.3, "rev-vdW-DF2": 11.8, "RPBE": null, "ωB97M-V": 11.6}, "spread_in_decades": 0.5}]}]}, "notes": ["The bond Ga161–F143 is already made at the path's start, so the reagent is chemically bound there, and any barrier to that bond's forming is unknown."], "states": {"about": "All of these are r²SCAN+rVV10's, unless a key names another method. An atom's number is its place in the cell, and a bonded neighbour is any atom within about 1.3 times the sum of the covalent radii, which at a saddle can be a mere contact. Energies count from the surface before the step, with any arriving gas far away. An imaginary wavenumber is from DFT's curvature along a direction that the optimiser's model gave, so its size is a lower limit. A slab's gap and edges are those of the whole thin slab at its k-points, surface states and underside included, so they aren't the material's own. Where a molecule has no bound empty level, its LUMO is a state of its box. The dipole is the whole cell's, and is positive where its positive end is on top.", "in_order": [{"state": "the surface before the step", "is": "a minimum", "lengths_Å": {"F143–Zr25": 1.88}, "bonded_neighbours_Å": {"Zr25": "F143 1.88, F133 2.02, F110 2.03, F119 2.04, F124 2.05, F116 2.12", "F143": "Zr25 1.88"}, "bader_charges_e": {"Zr25": 2.88, "F143": -0.65}, "gap_eV": {"r²SCAN+rVV10": 5.56, "HSE06-D3(BJ)": 7.06}, "band_edges_from_the_vacuum_eV": {"r²SCAN+rVV10": {"highest_filled": -10.82, "lowest_empty": -5.26}, "HSE06-D3(BJ)": {"highest_filled": -11.98, "lowest_empty": -4.92}}, "dipole_e_Å": 0.01}, {"state": "the arriving gas", "is": "a molecule of GaCl₃", "lengths_Å": {"Ga161–Cl163": 2.1}, "bonded_neighbours_Å": {"Ga161": "Cl164 2.10, Cl163 2.10, Cl162 2.10", "Cl163": "Ga161 2.10"}, "bader_charges_e": {"Ga161": 1.61, "Cl163": -0.54}, "homo_lumo_gap_eV": {"r²SCAN+rVV10": 5.66, "HSE06-D3(BJ)": 6.6}}, {"state": "the adsorbed complex", "is": "a minimum off the path, the lowest that was found with the gas whole, which may lie at another site", "energy_eV": -1.31, "lengths_Å": {"Ga161–Cl163": 2.1, "Ga161–F144": 1.96, "Cl164–Zr25": 2.74}, "bonded_neighbours_Å": {"Zr25": "F143 1.87, F110 2.07, F119 2.07, F133 2.09, F124 2.10, F116 2.11, Cl164 2.74", "F144": "Ga161 1.96, Zr24 2.03", "Ga161": "F144 1.96, Cl162 2.09, Cl163 2.10, Cl164 2.25", "Cl163": "Ga161 2.10", "Cl164": "Ga161 2.25, Zr25 2.74"}, "bader_charges_e": {"Zr25": 2.86, "F144": -0.75, "Ga161": 1.73, "Cl163": -0.54, "Cl164": -0.6, "sum over the atoms from the gas": 0.06}, "gap_eV": {"r²SCAN+rVV10": 3.47, "HSE06-D3(BJ)": 4.5}, "dipole_e_Å": 0.03, "other_bonds_since_the_reactants": "Zr25–Cl164 and F144–Ga161 formed"}, {"state": "the path's start", "is": "a minimum", "energy_eV": -1.08, "lengths_Å": {"Cl163–Zr25": 2.62, "Ga161–F143": 1.94, "Ga161–Cl163": 2.29, "F143–Zr25": 2.1}}, {"state": "the saddle", "is": "a saddle", "energy_eV": -0.86, "lengths_Å": {"Cl163–Zr25": 2.46, "Ga161–F143": 1.89, "Ga161–Cl163": 2.68, "F143–Zr25": 2.15}, "angles_deg": {"Ga161–Cl163–Zr25": 89, "F143–Zr25–Cl163": 72, "Cl163–Ga161–F143": 71, "Zr25–F143–Ga161": 127}, "imaginary_wavenumber_per_cm": 67, "bonded_neighbours_Å": {"Zr25": "F119 2.03, F110 2.03, F133 2.06, F124 2.10, F116 2.15, F143 2.15, Cl163 2.46", "F143": "Ga161 1.89, Zr25 2.15", "Ga161": "F143 1.89, F146 2.23, Cl162 2.09, Cl164 2.10, Cl163 2.68", "Cl163": "Zr25 2.46, Ga161 2.68"}, "bader_charges_e": {"Zr25": 2.84, "F143": -0.75, "Ga161": 1.79, "Cl163": -0.6}, "gap_eV": {"r²SCAN+rVV10": 3.17, "HSE06-D3(BJ)": 4.2}, "dipole_e_Å": -0.07, "other_bonds_since_the_reactants": "F146–Ga161 formed"}, {"state": "the path's end", "is": "a minimum", "energy_eV": -0.95, "lengths_Å": {"Cl163–Zr25": 2.36, "Ga161–F143": 1.89, "Ga161–Cl163": 3.55, "F143–Zr25": 2.16}, "bonded_neighbours_Å": {"Zr25": "F110 2.05, F119 2.05, F133 2.08, F124 2.14, F143 2.16, F116 2.16, Cl163 2.36", "F143": "Ga161 1.89, Zr25 2.16", "Ga161": "F143 1.89, F146 1.96, Cl162 2.09, Cl164 2.09", "Cl163": "Zr25 2.36"}, "bader_charges_e": {"Zr25": 2.82, "F143": -0.76, "Ga161": 1.83, "Cl163": -0.57}, "gap_eV": {"r²SCAN+rVV10": 3.3, "HSE06-D3(BJ)": 4.34}, "dipole_e_Å": -0.06, "other_bonds_since_the_reactants": "F146–Ga161 formed"}, {"state": "the surface after the step", "is": "a minimum", "lengths_Å": {"Cl163–Zr25": 2.32}, "bonded_neighbours_Å": {"Zr25": "F133 2.01, F110 2.03, F119 2.04, F124 2.05, F116 2.12, Cl163 2.32", "Cl163": "Zr25 2.32"}, "bader_charges_e": {"Zr25": 2.79, "Cl163": -0.56}, "gap_eV": {"r²SCAN+rVV10": 4.13, "HSE06-D3(BJ)": 5.16}, "band_edges_from_the_vacuum_eV": {"r²SCAN+rVV10": {"highest_filled": -9.35, "lowest_empty": -5.22}, "HSE06-D3(BJ)": {"highest_filled": -10.04, "lowest_empty": -4.88}}, "dipole_e_Å": 0.04}, {"state": "the leaving gas", "is": "a molecule of GaCl₂F", "lengths_Å": {"Ga161–F143": 1.73}, "bonded_neighbours_Å": {"F143": "Ga161 1.73", "Ga161": "F143 1.73, Cl164 2.09, Cl162 2.09"}, "bader_charges_e": {"F143": -0.7, "Ga161": 1.76}, "homo_lumo_gap_eV": {"r²SCAN+rVV10": 5.87, "HSE06-D3(BJ)": 6.82}}]}, "structures": {"about": "Positions in Å of the reacting groups and the atoms that hold them, with the vacuum along +z. The minima and saddles are r²SCAN+rVV10's. The slab is periodic in its plane, so two bonded atoms may be printed a cell apart.", "the path's start": "Zr25 15.16 11.80 17.93; F110 17.04 11.11 18.24; F116 16.01 12.85 16.36; F119 13.25 11.77 17.26; F124 15.24 10.44 16.37; F133 14.62 13.74 18.27; F143 14.55 10.00 18.83; F146 12.23 7.24 18.92; Ga161 14.61 9.95 20.77; Cl162 16.23 8.80 21.44; Cl163 15.21 12.14 20.52; Cl164 12.63 9.72 21.43", "the saddle": "Zr25 15.11 11.73 17.97; F110 17.01 11.06 18.22; F116 16.03 12.91 16.42; F119 13.26 11.83 17.14; F124 15.28 10.48 16.29; F133 14.67 13.71 18.35; F143 14.31 9.80 18.47; F146 12.87 7.62 18.93; Ga161 13.85 9.17 20.19; Cl162 15.38 7.96 20.97; Cl163 14.87 11.63 20.42; Cl164 12.03 9.59 21.15", "the path's end": "Zr25 15.13 11.76 18.03; F110 17.06 11.07 18.16; F116 16.03 12.92 16.45; F119 13.25 11.70 17.22; F124 15.29 10.42 16.37; F133 14.46 13.73 18.18; F143 14.37 9.86 18.70; F146 12.86 7.57 18.97; Ga161 13.79 8.82 20.16; Cl162 15.39 7.73 20.95; Cl163 15.28 12.03 20.37; Cl164 12.23 9.68 21.25"}, "run_times": ["search for a molecule's low forms with the learned potential OrbMol-v2, 2 runs (4 atoms): 10 to 20 s each on 8 vCPUs (AMD EPYC, Intel Xeon).", "search for the step's paths with the learned potential PET-MAD and D3(BJ) (164 atoms): 10,439 s on 16 vCPUs (AMD EPYC).", "r²SCAN+rVV10 relaxation, with the learned potential PET-MAD choosing the steps, 11 runs (160 to 164 atoms): 44 to 334 s each on 16 vCPUs (AMD EPYC, Intel Xeon).", "r²SCAN+rVV10 single point, with a search for lower electronic states, 14 runs (160 to 164 atoms): 111 to 323 s each on 16 vCPUs (AMD EPYC, AMD EPYC 9755, Intel Xeon, Intel Xeon 6975P-C).", "r²SCAN+rVV10 relaxation of a molecule in the DFT code, with the learned potential PET-MAD choosing the steps, 3 runs (4 atoms): 24 to 40 s each on 8 vCPUs (AMD EPYC, Intel Xeon).", "r²SCAN+rVV10 single point of a molecule in the DFT code, with a search for lower electronic states, 5 runs (4 atoms): 28 to 58 s each on 8 vCPUs (AMD EPYC, Intel Xeon).", "r²SCAN+rVV10 search for saddles and their ends in the DFT code, with the learned potential PET-MAD choosing the steps (164 atoms): 1,435 s on 16 vCPUs (AMD EPYC).", "rev-vdW-DF2 single point of a molecule in the DFT code, with a search for lower electronic states, 4 runs (4 atoms): 19 to 27 s each on 8 vCPUs (AMD EPYC, Intel Xeon).", "RPBE single point of a molecule in the DFT code, with a search for lower electronic states, 4 runs (4 atoms): 12 to 15 s each on 8 vCPUs (AMD EPYC, Intel Xeon).", "HSE06-D3(BJ) single point of a molecule in the DFT code, with a search for lower electronic states, 4 runs (4 atoms): 25 to 34 s each on 8 vCPUs (AMD EPYC).", "ωB97M-V single point of a molecule in the DFT code, with a search for lower electronic states, 4 runs (4 atoms): 53 to 69 s each on 8 vCPUs (AMD EPYC, Intel Xeon).", "rev-vdW-DF2 single point, with a search for lower electronic states, 3 runs (160 atoms): 52 to 59 s each on 16 vCPUs (AMD EPYC).", "RPBE single point, with a search for lower electronic states, 3 runs (160 atoms): 42 to 49 s each on 16 vCPUs (AMD EPYC).", "HSE06-D3(BJ) single point, with a search for lower electronic states, 3 runs (160 atoms): 20 to 23 s each on one H200.", "ωB97M-V single point, with a search for lower electronic states, 3 runs (160 atoms): 55 to 68 s each on one H200.", "rev-vdW-DF2 single points on 4 structures in the DFT code, with a search for lower electronic states (164 atoms): 409 s on 16 vCPUs (AMD EPYC).", "RPBE single points on 4 structures in the DFT code, with a search for lower electronic states (164 atoms): 367 s on 16 vCPUs (AMD EPYC 9755).", "HSE06-D3(BJ) single points on 4 structures in the DFT code, with a search for lower electronic states (164 atoms): 4,253 s on 16 vCPUs (Intel Xeon).", "ωB97M-V single points on 4 structures in the DFT code, with a search for lower electronic states (164 atoms): 8,795 s on 16 vCPUs (AMD EPYC).", "r²SCAN+rVV10 force constants by finite differences in the DFT code, 5 runs (160 to 164 atoms): 465 to 1,703 s each on 16 vCPUs (AMD EPYC, AMD EPYC 9755, Intel Xeon).", "r²SCAN+rVV10 force constants by finite differences in the DFT code, 2 runs (4 atoms): 87 to 115 s each on 8 vCPUs (AMD EPYC).", "search for bound states with the learned potential PET-MAD and D3(BJ) (164 atoms): 380 s on 16 vCPUs (Intel Xeon).", "search for low forms with the learned potential PET-MAD and D3(BJ) (160 atoms): 1,865 s on 16 vCPUs (Intel Xeon).", "r²SCAN+rVV10 relaxation of a molecule in the DFT code, with the learned potential OrbMol-v2 choosing the steps, 2 runs (4 atoms): 14 to 19 s each on 16 vCPUs (AMD EPYC)."]}